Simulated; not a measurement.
{"material": "amorphous Ba₀.₉Ta₀.₁O₁.₁₅ on monolayer MoTe₂", "family": "amorphous insulators on monolayer channels", "design": {"channel": "MoTe2", "host": "Ba", "guest": "Ta", "share": 0.1, "nitrogen": 0}, "what": "one periodic stack of amorphous Ba₀.₉Ta₀.₁O₁.₁₅ and monolayer MoTe₂, with two interfaces", "formula": "Ba51Mo12Ta6H8O70Te24", "method": "A stack is periodic, with one perfect trigonal prismatic sheet of 12 formula units between the two faces of a film of the insulator. The film was melted and quenched alone by the learned potential PET-MAD, with every mass set to 25 u, and four hydrogens on each face, which extra anions balance (two H₂O in an oxide). Restraints kept it within 21 Å, the anions apart, and each hydrogen on an anion near its face. That potential, with D3's dispersion, laid the sheet on the film and set the stack's height. Then r²SCAN+rVV10 relaxed its atoms for up to about eight steps at Γ, and r²SCAN at one other k-point lined up the sheet and the film's middle by the potentials at their atoms. The insulator's edges are medians over 6 cells of the glass alone, which PET-MAD quenched and r²SCAN relaxed. They are from PBE0 with 1/ε∞ of exact exchange, in one snapshot of PET-MAD's zero-point and 300 K vibrations. The sheet is cut from the 2H crystal, as r²SCAN+rVV10 relaxes that. Its edges are the free sheet's in HSE06, each moved as spin–orbit coupling moves r²SCAN's. The code is our DFT code, but for the crystal, the spin–orbit shifts and the glass's ε∞, which are VASP's.", "check_against_measurements": {"summary": "This method failed its check, against 20 barriers for holes by photoemission on MoS₂ and WS₂ of one or more layers. A change of insulator was 1.31 eV off (root mean square), where 0.5 was allowed and predicting no change gives 1.28. The values were 1.0 eV off, and the worst, one each of TiO₂ and ZnO, 2.5 eV. Three changes of channel on silica were 0.95 eV off, against 0.57. Six conduction edges by internal photoemission were from 0.4 eV too low to 1.4 eV too high. These figures are from before hydrogen was tethered to the anions in the melt. The channel's gap, which the barrier for electrons subtracts, is unchecked, as are the density, the permittivity and the bonds.", "properties": {}}, "caveats": ["The barriers rest on the dipoles of the film's faces, which the potential and the assumed amount of hydrogen set, and the standard errors leave that out. The potential feels no long-range field, and nothing keeps a film unpolarised. So a stack's barriers are for the film's middle, between faces whose own can differ by 2 eV. An insulator that is grown on a sheet may meet it quite differently, and its screening of the sheet's gap isn't included.", "A stack has a gap if r²SCAN gives it over 0.3 eV at its one k-point. The others are averaged in, and the mean is unsound if they are the majority.", "By our own rule, a cell is partly crystallised if its cations' strongest Bragg peak is over half a perfect crystal's. Glassy ones have 0.15 to 0.4 of it, and some lie between.", "The hybrid's gaps of these glasses can miss those of real films by about 2 eV either way. Silica's is 9.9 eV against a measured 8.9 (Afanas'ev and Stesmans, 2000).", "The quick quench leaves defects in some films, such as molecules of water, or silicon with under four anions."], "this_stack": {"electron_barrier_ev": null, "hole_barrier_ev": null, "r2scan_gap_at_one_k_point_ev": 0.109}, "mean_of_all_stacks": {"electron_barrier_ev": null, "hole_barrier_ev": null, "percent_with_a_gap": 18.75}, "partly_crystallised": false, "strongest_bragg_peak_of_the_cations": 0.286, "closest_pair_across_without_hydrogen": {"atoms": "Te–O", "angstrom": 3.25}, "hydrogens_on_no_anion": 0, "oxygens_with_two_or_more_hydrogens": 1, "quench_ps": 15.9, "structure_from_learned_potential": {"lattice_angstrom": [[12.271, 0.0, 0.0], [-6.135, 10.627, 0.0], [0.0, 0.0, 29.456]], "sites_fractional": [["Mo", 0.1688, 0.6744, 0.0558], ["Te", 0.8328, 0.3403, 0.9941], ["Te", 0.833, 0.3406, 0.117], ["Mo", 0.3303, 0.0044, 0.0554], ["Te", 0.0, 0.6728, 0.9957], ["Te", 0.0006, 0.6747, 0.1152], ["Mo", 0.1663, 0.1733, 0.0549], ["Te", 0.8341, 0.8406, 0.9934], ["Te", 0.8342, 0.8412, 0.114], ["Mo", 0.3329, 0.5085, 0.0552], ["Te", 0.0005, 0.1754, 0.994], ["Te", 0.9999, 0.1731, 0.1157], ["Mo", 0.4974, 0.84, 0.0547], ["Te", 0.1653, 0.5059, 0.9948], ["Te", 0.1662, 0.5069, 0.1167], ["Mo", 0.5025, 0.3442, 0.0558], ["Te", 0.167, 0.008, 0.9934], ["Te", 0.1662, 0.007, 0.1161], ["Mo", 0.667, 0.6727, 0.0543], ["Te", 0.3343, 0.3417, 0.9947], ["Te", 0.3334, 0.3421, 0.1151], ["Mo", 0.835, 0.0085, 0.0543], ["Te", 0.4991, 0.673, 0.994], ["Te", 0.5014, 0.6754, 0.1151], ["Mo", 0.668, 0.1752, 0.0555], ["Te", 0.3314, 0.8393, 0.9936], ["Te", 0.3335, 0.8408, 0.1168], ["Mo", 0.8311, 0.5055, 0.0555], ["Te", 0.4976, 0.1743, 0.9967], ["Te", 0.4987, 0.173, 0.1159], ["Mo", 0.0018, 0.8429, 0.0545], ["Te", 0.6672, 0.507, 0.9932], ["Te", 0.6677, 0.5094, 0.1165], ["Mo", 0.9988, 0.3405, 0.0556], ["Te", 0.6661, 0.007, 0.9942], ["Te", 0.6668, 0.0057, 0.1146], ["Ba", 0.5112, 0.1731, 0.5843], ["O", 0.6148, 0.795, 0.3935], ["O", 0.951, 0.6717, 0.4082], ["O", 0.094, 0.812, 0.5082], ["O", 0.9682, 0.8764, 0.7821], ["O", 0.7175, 0.4601, 0.3322], ["O", 0.4734, 0.6736, 0.7873], ["Ba", 0.9384, 0.6763, 0.3228], ["Ba", 0.0801, 0.6229, 0.8801], ["O", 0.315, 0.4802, 0.5143], ["Ba", 0.3038, 0.9268, 0.2689], ["Ba", 0.5293, 0.8004, 0.6285], ["Ba", 0.2491, 0.3529, 0.3415], ["O", 0.0888, 0.4357, 0.3833], ["O", 0.3848, 0.5913, 0.3243], ["O", 0.6978, 0.3377, 0.7036], ["O", 0.7669, 0.571, 0.7985], ["O", 0.8983, 0.0051, 0.4978], ["Ba", 0.2239, 0.6419, 0.3441], ["Ba", 0.001, 0.1931, 0.4373], ["Ba", 0.5186, 0.221, 0.3338], ["O", 0.9847, 0.0817, 0.6777], ["O", 0.1029, 0.989, 0.2436], ["Ba", 0.4958, 0.9206, 0.3862], ["Ba", 0.741, 0.1671, 0.6704], ["O", 0.9834, 0.1389, 0.8147], ["O", 0.0013, 0.365, 0.9004], ["O", 0.2708, 0.577, 0.8774], ["Ba", 0.7194, 0.4973, 0.4237], ["Ba", 0.0207, 0.7556, 0.6083], ["O", 0.5263, 0.0035, 0.3041], ["O", 0.822, 0.3728, 0.4443], ["Ba", 0.8149, 0.8431, 0.4299], ["O", 0.7075, 0.9172, 0.8201], ["O", 0.1415, 0.3461, 0.5978], ["O", 0.4604, 0.3327, 0.6098], ["O", 0.5857, 0.6343, 0.5994], ["O", 0.2344, 0.6884, 0.2523], ["O", 0.565, 0.292, 0.5077], ["Ba", 0.9992, 0.2125, 0.2462], ["Ba", 0.4767, 0.2764, 0.7372], ["O", 0.4575, 0.4233, 0.402], ["O", 0.61, 0.6051, 0.8693], ["O", 0.8489, 0.3133, 0.2598], ["Ba", 0.0487, 0.7248, 0.7615], ["O", 0.1855, 0.8418, 0.3362], ["O", 0.2782, 0.9866, 0.5847], ["Ba", 0.8115, 0.8168, 0.2363], ["Ba", 0.5292, 0.4698, 0.5338], ["O", 0.8601, 0.7743, 0.6733], ["Ba", 0.1086, 0.0086, 0.5193], ["O", 0.2809, 0.1314, 0.6966], ["O", 0.9947, 0.1641, 0.3296], ["Ba", 0.3046, 0.9435, 0.6732], ["O", 0.7879, 0.0089, 0.2434], ["Ba", 0.1637, 0.5482, 0.6697], ["O", 0.985, 0.9466, 0.6025], ["O", 0.2983, 0.7468, 0.4356], ["Ta", 0.7346, 0.5651, 0.8605], ["Ba", 0.0524, 0.5476, 0.4508], ["O", 0.307, 0.1811, 0.314], ["O", 0.4034, 0.6614, 0.6984], ["Ba", 0.4439, 0.6104, 0.4385], ["O", 0.4819, 0.1632, 0.8174], ["O", 0.5247, 0.9895, 0.6689], ["O", 0.1701, 0.8375, 0.8415], ["O", 0.7709, 0.1105, 0.4024], ["O", 0.1912, 0.3148, 0.8929], ["Ta", 0.1797, 0.4631, 0.5494], ["O", 0.8107, 0.5807, 0.5791], ["Ba", 0.3149, 0.2151, 0.2306], ["O", 0.6655, 0.6543, 0.4752], ["Ba", 0.3863, 0.5846, 0.2384], ["Ta", 0.3284, 0.9847, 0.822], ["O", 0.4781, 0.1058, 0.4161], ["O", 0.2251, 0.4409, 0.7313], ["O", 0.3678, 0.4013, 0.789], ["Ba", 0.1943, 0.1503, 0.6266], ["Ba", 0.0205, 0.9233, 0.862], ["O", 0.7614, 0.9352, 0.6078], ["Ba", 0.6416, 0.1012, 0.2314], ["Ta", 0.8596, 0.9243, 0.6562], ["Ba", 0.741, 0.7535, 0.76], ["Ba", 0.7573, 0.9791, 0.33], ["Ba", 0.7757, 0.7704, 0.5501], ["Ba", 0.5961, 0.1569, 0.8877], ["O", 0.609, 0.6094, 0.2502], ["Ba", 0.5991, 0.6137, 0.3369], ["Ba", 0.3865, 0.4765, 0.6343], ["Ba", 0.5029, 0.7479, 0.8689], ["O", 0.5219, 0.2231, 0.2442], ["O", 0.0122, 0.5186, 0.8025], ["Ba", 0.665, 0.1613, 0.4682], ["O", 0.0975, 0.5638, 0.5417], ["Ba", 0.3802, 0.2257, 0.4444], ["O", 0.7506, 0.2171, 0.5808], ["Ba", 0.841, 0.4215, 0.5395], ["O", 0.4332, 0.941, 0.8567], ["O", 0.7254, 0.8948, 0.6979], ["O", 0.7969, 0.1892, 0.8565], ["Ba", 0.7831, 0.3635, 0.7851], ["Ba", 0.1707, 0.8667, 0.4216], ["Ba", 0.2713, 0.794, 0.5331], ["Ba", 0.689, 0.4532, 0.2429], ["O", 0.2922, 0.6095, 0.5918], ["Ba", 0.8671, 0.3125, 0.3572], ["Ba", 0.6955, 0.5226, 0.6532], ["Ba", 0.5238, 0.8894, 0.7476], ["Ba", 0.0894, 0.0178, 0.3371], ["O", 0.2428, 0.0822, 0.8331], ["Ba", 0.1329, 0.3965, 0.8143], ["O", 0.2407, 0.3622, 0.2525], ["O", 0.9223, 0.6521, 0.2329], ["Ba", 0.3975, 0.3172, 0.8604], ["O", 0.6683, 0.3952, 0.8745], ["O", 0.1186, 0.717, 0.6782], ["Ta", 0.8149, 0.0893, 0.8131], ["O", 0.8872, 0.6756, 0.8881], ["O", 0.0433, 0.3395, 0.5107], ["Ba", 0.9107, 0.1447, 0.5653], ["Ba", 0.1124, 0.0981, 0.7537], ["Ta", 0.4002, 0.538, 0.7461], ["O", 0.1363, 0.0751, 0.4292], ["O", 0.8461, 0.8208, 0.3245], ["O", 0.3226, 0.9292, 0.7627], ["O", 0.5165, 0.5115, 0.7128], ["O", 0.7693, 0.1376, 0.7606], ["H", 0.0835, 0.9408, 0.2161], ["H", 0.8993, 0.3977, 0.2483], ["H", 0.9632, 0.6624, 0.2041], ["H", 0.1586, 0.6549, 0.2346], ["H", 0.1534, 0.2431, 0.9128], ["H", 0.2583, 0.5084, 0.8971], ["H", 0.9248, 0.293, 0.8879], ["H", 0.0663, 0.3393, 0.903]]}, "structure_after_r2scan": {"lattice_angstrom": [[12.271, 0.0, 0.0], [-6.135, 10.627, 0.0], [0.0, 0.0, 29.456]], "sites_fractional": [["Mo", 0.2173, 0.7322, 0.0557], ["Te", 0.8669, 0.3996, 0.991], ["Te", 0.8668, 0.3983, 0.1186], ["Mo", 0.3531, 0.0492, 0.0546], ["Te", 0.036, 0.7303, 0.9989], ["Te", 0.0349, 0.7324, 0.1108], ["Mo", 0.2162, 0.2325, 0.0539], ["Te", 0.8665, 0.8966, 0.9906], ["Te", 0.8705, 0.9003, 0.1174], ["Mo", 0.3532, 0.5497, 0.0554], ["Te", 0.0342, 0.231, 0.9981], ["Te", 0.0351, 0.2313, 0.1104], ["Mo", 0.5331, 0.9118, 0.0554], ["Te", 0.2005, 0.5637, 0.9922], ["Te", 0.1993, 0.5632, 0.1187], ["Mo", 0.5359, 0.4157, 0.0555], ["Te", 0.2023, 0.0656, 0.9903], ["Te", 0.1998, 0.0636, 0.1165], ["Mo", 0.7159, 0.7308, 0.0551], ["Te", 0.3701, 0.4007, 0.9911], ["Te", 0.3676, 0.3968, 0.1186], ["Mo", 0.8548, 0.0509, 0.0543], ["Te", 0.5341, 0.7309, 0.9996], ["Te", 0.5347, 0.7313, 0.1118], ["Mo", 0.7158, 0.2327, 0.0546], ["Te", 0.3676, 0.8966, 0.991], ["Te", 0.3682, 0.8994, 0.1194], ["Mo", 0.8527, 0.5508, 0.055], ["Te", 0.5334, 0.2338, 0.0003], ["Te", 0.5345, 0.2319, 0.1112], ["Mo", 0.0348, 0.9119, 0.0535], ["Te", 0.7013, 0.5655, 0.991], ["Te", 0.7023, 0.5656, 0.1193], ["Mo", 0.0327, 0.411, 0.0548], ["Te", 0.7004, 0.0636, 0.9916], ["Te", 0.7035, 0.0658, 0.1175], ["Ba", 0.5116, 0.1576, 0.589], ["O", 0.5806, 0.7516, 0.3883], ["O", 0.8959, 0.6772, 0.4057], ["O", 0.0733, 0.787, 0.5133], ["O", 0.9638, 0.8886, 0.7823], ["O", 0.707, 0.4157, 0.33], ["O", 0.4726, 0.6742, 0.7869], ["Ba", 0.9127, 0.6384, 0.323], ["Ba", 0.0913, 0.6338, 0.8784], ["O", 0.3224, 0.4576, 0.5187], ["Ba", 0.2789, 0.9051, 0.2744], ["Ba", 0.5208, 0.7916, 0.6275], ["Ba", 0.2196, 0.3146, 0.3384], ["O", 0.0839, 0.4185, 0.3737], ["O", 0.3652, 0.5419, 0.3165], ["O", 0.6972, 0.3275, 0.7066], ["O", 0.7824, 0.5806, 0.8012], ["O", 0.8836, 0.9797, 0.4981], ["Ba", 0.2384, 0.6325, 0.3427], ["Ba", 0.9768, 0.1472, 0.4364], ["Ba", 0.4947, 0.1943, 0.337], ["O", 0.9734, 0.0771, 0.6747], ["O", 0.0794, 0.961, 0.2393], ["Ba", 0.4819, 0.9025, 0.3956], ["Ba", 0.7483, 0.1603, 0.6717], ["O", 0.9841, 0.1278, 0.8334], ["O", 0.0079, 0.3757, 0.9015], ["O", 0.2781, 0.5778, 0.8771], ["Ba", 0.6991, 0.4645, 0.4255], ["Ba", 0.0124, 0.7481, 0.6097], ["O", 0.496, 0.9653, 0.3113], ["O", 0.825, 0.3542, 0.4402], ["Ba", 0.7887, 0.8076, 0.4284], ["O", 0.6956, 0.9371, 0.8146], ["O", 0.1348, 0.3276, 0.5984], ["O", 0.4648, 0.319, 0.6184], ["O", 0.5797, 0.6242, 0.6041], ["O", 0.2386, 0.6766, 0.2502], ["O", 0.5746, 0.2863, 0.5082], ["Ba", 0.9684, 0.1529, 0.2436], ["Ba", 0.4699, 0.2638, 0.7349], ["O", 0.447, 0.3858, 0.3986], ["O", 0.6546, 0.6644, 0.866], ["O", 0.8193, 0.2588, 0.2551], ["Ba", 0.045, 0.7325, 0.7605], ["O", 0.152, 0.7968, 0.3388], ["O", 0.2671, 0.9838, 0.587], ["Ba", 0.7747, 0.7635, 0.2318], ["Ba", 0.5355, 0.4555, 0.5408], ["O", 0.8545, 0.7705, 0.6762], ["Ba", 0.0963, 0.9898, 0.5204], ["O", 0.2603, 0.1171, 0.7005], ["O", 0.9654, 0.1241, 0.3287], ["Ba", 0.2967, 0.9362, 0.6744], ["O", 0.7468, 0.9539, 0.2405], ["Ba", 0.1572, 0.5374, 0.6692], ["O", 0.9716, 0.9336, 0.6023], ["O", 0.2783, 0.7209, 0.4423], ["Ta", 0.7432, 0.5799, 0.8622], ["Ba", 0.0573, 0.4974, 0.4497], ["O", 0.2742, 0.1326, 0.3113], ["O", 0.398, 0.6536, 0.6985], ["Ba", 0.4295, 0.5726, 0.4395], ["O", 0.4827, 0.1679, 0.8171], ["O", 0.5216, 0.9916, 0.6661], ["O", 0.1678, 0.8411, 0.8386], ["O", 0.7442, 0.0712, 0.403], ["O", 0.1886, 0.3154, 0.8994], ["Ta", 0.1812, 0.4423, 0.5497], ["O", 0.7977, 0.5693, 0.5805], ["Ba", 0.2991, 0.1867, 0.2304], ["O", 0.6414, 0.6237, 0.4754], ["Ba", 0.3626, 0.5421, 0.234], ["Ta", 0.3283, 0.9899, 0.823], ["O", 0.4763, 0.0996, 0.4194], ["O", 0.222, 0.4305, 0.7301], ["O", 0.3586, 0.4051, 0.7933], ["Ba", 0.1885, 0.1366, 0.6264], ["Ba", 0.0178, 0.9258, 0.8613], ["O", 0.7508, 0.9237, 0.6066], ["Ba", 0.6012, 0.0468, 0.2359], ["Ta", 0.8509, 0.9164, 0.6555], ["Ba", 0.7356, 0.7553, 0.7617], ["Ba", 0.7229, 0.934, 0.3289], ["Ba", 0.7653, 0.7595, 0.5499], ["Ba", 0.595, 0.1718, 0.8869], ["O", 0.5777, 0.5465, 0.2452], ["Ba", 0.5766, 0.5703, 0.3337], ["Ba", 0.3803, 0.4618, 0.6372], ["Ba", 0.5062, 0.761, 0.8659], ["O", 0.4982, 0.1809, 0.2454], ["O", 0.0242, 0.5308, 0.8024], ["Ba", 0.6646, 0.1524, 0.4703], ["O", 0.0918, 0.5347, 0.539], ["Ba", 0.3657, 0.2023, 0.4493], ["O", 0.7562, 0.2149, 0.5828], ["Ba", 0.8383, 0.419, 0.5408], ["O", 0.4254, 0.9499, 0.8631], ["O", 0.7176, 0.8937, 0.6972], ["O", 0.7966, 0.2047, 0.8555], ["Ba", 0.7928, 0.3714, 0.7842], ["Ba", 0.1252, 0.822, 0.4249], ["Ba", 0.2567, 0.7676, 0.5319], ["Ba", 0.6788, 0.4054, 0.2414], ["O", 0.2873, 0.5914, 0.5906], ["Ba", 0.8509, 0.2776, 0.3542], ["Ba", 0.6926, 0.5162, 0.6569], ["Ba", 0.5177, 0.8821, 0.744], ["Ba", 0.0565, 0.9754, 0.3369], ["O", 0.2428, 0.0858, 0.8355], ["Ba", 0.1315, 0.4002, 0.8129], ["O", 0.2052, 0.3186, 0.2481], ["O", 0.8978, 0.6199, 0.2274], ["Ba", 0.3895, 0.3132, 0.8609], ["O", 0.6464, 0.41, 0.8794], ["O", 0.1137, 0.7086, 0.679], ["Ta", 0.8278, 0.1032, 0.8166], ["O", 0.8952, 0.67, 0.8929], ["O", 0.0581, 0.3177, 0.5057], ["Ba", 0.9063, 0.1326, 0.5652], ["Ba", 0.096, 0.1119, 0.7518], ["Ta", 0.397, 0.5348, 0.7469], ["O", 0.1195, 0.0418, 0.4285], ["O", 0.8128, 0.7808, 0.3154], ["O", 0.3334, 0.9369, 0.7641], ["O", 0.5132, 0.5041, 0.7163], ["O", 0.8464, 0.182, 0.7619], ["H", 0.0557, 0.9051, 0.2136], ["H", 0.8804, 0.3413, 0.2439], ["H", 0.9717, 0.6691, 0.2093], ["H", 0.1597, 0.6315, 0.2342], ["H", 0.1234, 0.2322, 0.8908], ["H", 0.261, 0.5037, 0.8943], ["H", 0.9299, 0.3053, 0.8891], ["H", 0.0709, 0.347, 0.9053]]}, "definitions": "The barrier for holes is the channel's valence edge less the insulator's, and that for electrons is the insulator's conduction edge less the channel's. By our own rule, the glass's valence edge passes over one filled level for every 20 anions, which in oxides usually puts it 0.2 to 0.7 eV under the highest, and with nitrogen can put it further. Its conduction edge passes over up to as many empty levels that are spread over fewer than ten atoms.", "notes_on_the_results": {"why_null": "Most of this design's stacks have no gap, so charge can cross their interfaces and pin the line-up. The mean barriers are left null, as are those of each stack with no gap."}, "run_times": ["r²SCAN and HSE06 on the channel in our DFT code, 2 runs (3 to 12 atoms): 17 to 235 s each on 16 vCPUs (AMD EPYC, Intel Xeon).", "melt, quench and vibrations of the glass with PET-MAD, 6 runs (90 atoms): 777 to 863 s each on 4 vCPUs (Intel Xeon).", "r²SCAN relaxation of the glass in our DFT code, 6 runs (90 atoms): 375 to 624 s each on 16 vCPUs (AMD EPYC).", "levels of the glass in our DFT code, once with HSE06 and twice with dielectric-dependent PBE0, 6 runs (90 atoms): 369 to 792 s each on 16 vCPUs (AMD EPYC, Intel Xeon).", "melt and quench of the film with PET-MAD, 16 runs (135 atoms): 1,082 to 2,100 s each on 4 vCPUs (AMD EPYC, Intel Xeon).", "relaxation of the sheet on the film with PET-MAD and D3, 16 runs (171 atoms): 198 to 643 s each on 4 vCPUs (AMD EPYC, Intel Xeon).", "r²SCAN+rVV10 relaxation of the stack in our DFT code, 16 runs (171 atoms): 162 to 581 s each on 16 vCPUs (AMD EPYC, Intel Xeon)."]}